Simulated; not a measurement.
{"formula": "AuSb2H4F16", "space_group": "P-1", "property": "orbital make-up of the electronic states", "method": {"name": "r²SCAN+rVV10, with Löwdin's projections of the states", "program": "our DFT code", "known_error": "In our tests on 61 crystals, our DFT code and VASP agreed within 0.05 eV on a centre and 1 point on a share nine times in ten, but another choice of orbitals often changes a share by 10 to 60% of itself, and typically moves a centre by 0.1 eV, or by 0.3 for an early metal's d and 0.7 for a metal's p."}, "notes": ["Our DFT code projects the states on free atoms' orbitals, made orthogonal by Löwdin's method, and our own script averages over energy, so counts and shares are approximate.", "A shell's centre is the mean energy of the middle 80% of its filled states, over all its element's atoms, and its marks are the means around their 10% and 90% points. Its count includes its share of the bonds, so a formally empty shell has one too.", "What a shell has below the lowest energy that is counted, as in the 2s bands of N, O and F, is left out, so its count can be short.", "Energies are from the valence-band top, and states are counted down to −12 eV, or −17 for Sb 5s. A shell may have gaps between its marks, so its centre is a mean and needn't be a level. Weight in a distant band can pull a mark far out, and the centre too.", "The shares of the highest filled and the lowest empty state are means over any states that are degenerate with them. Those within 0.3 eV can differ, since a flatter band nearby can outweigh that state.", "The rest of the states lies in shells that aren't named, such as most elements' outer s, or in no orbital, as between the atoms. Most metals' empty p shells aren't projected on, so their neighbours' counts and shares take in part of that weight.", "These states are calculated without spin–orbit coupling, which would split Au 5d and Sb 5p.", "The remaining notes are on the crystal's structure and ground state.", "Without a U, the gap in r²SCAN+rVV10 of a compound with moments on an open d shell can be several times too narrow.", "With spin–orbit coupling a gap in r²SCAN+rVV10 is usually too narrow, so it needn't be nearer the real one than the gap without.", "r²SCAN+rVV10 can choose the wrong magnetic order, or give one to a crystal that really has none."], "caution": "The crystal's structure or ground state is in some doubt; see the notes after the results.", "values": {"filled_shells": {"Au 5d": {"electrons_per_atom": 9.2, "centre_eV": -1.89, "lower_mark_eV": -5.1, "upper_mark_eV": -0.6}, "Sb 5s": {"electrons_per_atom": 0.6, "centre_eV": -8.55, "lower_mark_eV": -8.8, "upper_mark_eV": -7.4}, "Sb 5p": {"electrons_per_atom": 0.8, "centre_eV": -5.19, "lower_mark_eV": -6.2, "upper_mark_eV": -3.4}, "H 1s": {"electrons_per_atom": 0.3, "centre_eV": -7.75, "lower_mark_eV": -8.8, "upper_mark_eV": -5.7}, "F 2p": {"electrons_per_atom": 5.6, "centre_eV": -3.45, "lower_mark_eV": -6.5, "upper_mark_eV": -2.1}}, "shares_within_0.3_eV_of_the_valence_band_top_percent": {"Au 5d": 55, "F 2p": 42, "the rest": 3}, "shares_within_0.3_eV_of_the_conduction_band_bottom_percent": {"Au 5d": 67, "F 2p": 29, "the rest": 3}, "shares_of_the_highest_filled_state_percent": {"Au 5d": 54, "F 2p": 43, "the rest": 3}, "shares_of_the_lowest_empty_state_percent": {"Au 5d": 68, "F 2p": 28, "Sb 5s": 1, "the rest": 3}, "other_spins_edge_below_the_valence_band_top_eV": 0.59, "other_spins_edge_above_the_conduction_band_bottom_eV": 1.98, "top_and_bottom_have_opposite_spins": true}, "structure": {"cell": {"a": 5.509, "b": 5.492, "c": 9.115, "alpha": 90.09, "beta": 84.5, "gamma": 87.93}, "sites": [["Au", "1a", 0, 0, 0], ["Sb", "2i", 0.4249, 0.2932, 0.7383], ["H", "2i", 0.0871, 0.2545, 0.462], ["H", "2i", 0.123, 0.2276, 0.2457], ["F", "2i", 0.0043, 0.7224, 0.6227], ["F", "2i", 0.1767, 0.233, 0.6109], ["F", "2i", 0.208, 0.1891, 0.1451], ["F", "2i", 0.1818, 0.4561, 0.8652], ["F", "2i", 0.3093, -0.0075, 0.8385], ["F", "2i", 0.3492, 0.6878, 0.1202], ["F", "2i", 0.3535, 0.9015, 0.3828], ["F", "2i", 0.4783, 0.4186, 0.3554]], "relaxed_in": "r²SCAN+rVV10", "starting_structure": "a measured one from the Crystallography Open Database"}, "ground_state": {"method": "r²SCAN+rVV10", "program": "our DFT code", "energy_above_hull_meV_per_atom": 0, "magnetic_order": "ferromagnetic", "kind_of_order_is_decided_in_this_method": false}, "notes_on_the_results": {"notes": ["The remaining notes are on the crystal's structure and ground state.", "Its volume ends 8% smaller and its cell's b ends 6% shorter than in the measured structure from which it began. The calculation leaves out thermal and zero-point expansion.", "The magnetic order is undecided, since the lowest states are too close to rank with confidence.", "The gap depends on the order: in r²SCAN+rVV10 and on the same k-points, another state, with opposed spins and no net moment, has a gap that is 0.08 eV wider."]}, "run_times": {"this_property": ["Our DFT code, r²SCAN+rVV10 single point with density of states (23 atoms, 75 k-points, 600-point k-mesh for the density of states, spin-polarised): 99 s on 16 vCPUs (AMD EPYC)."]}}